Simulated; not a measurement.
{"formula": "Ba4InN", "space_group": "Cmcm", "property": "Bader charges", "method": {"name": "r²SCAN+rVV10, with Bader's analysis of the density", "program": "our DFT code", "known_error": "In our tests on over 100 crystals, our DFT code's and VASP's mean charges of an element differed by 0.01 e in the median, and by about 0.3 e at most, in perchlorates, where our DFT code's match a calculation with all the electrons."}, "notes": ["Sites are numbered by element in the order of the structure's list, and are given only where an element's atoms differ by 0.05 e or more.", "A Bader charge is not an oxidation state: in a salt it's usually smaller, and in an alloy it also counts how the atoms share the space.", "Our own script averages the atoms' charges, and gives any maximum of the density on a bond between two like atoms of a non-metal or metalloid to those atoms.", "The remaining notes are on the crystal's structure and ground state.", "r²SCAN+rVV10 can give a metal moments that are too large, or that the real one lacks, and can choose the wrong order."], "caution": "Some of these results are doubtful; see the notes after them.", "values": {"mean_charges_e": null}, "structure": {"cell": {"a": 5.613, "b": 20.9, "c": 7.799}, "sites": [["Ba", "4a", 0, 0, 0], ["Ba", "4c", 0, 0.4177, 0.25], ["Ba", "8f", 0, 0.1782, 0.5016], ["In", "4c", 0, 0.6016, 0.25], ["N", "4c", 0, 0.9007, 0.25]], "relaxed_in": "r²SCAN+rVV10", "starting_structure": "a calculated one from the Alexandria database"}, "ground_state": {"method": "r²SCAN+rVV10", "program": "our DFT code", "energy_above_hull_meV_per_atom": 15, "magnetic_order": "ferromagnetic"}, "notes_on_the_results": {"notes": ["A run for this analysis departs from the ground state's: a moment differs by 0.22 μB. So one of the two isn't converged, or they are in different states. For that reason its figures, which follow, don't count as the crystal's values.", "Bader charges, in e, as each element's mean: Ba +1.00, In −2.17 and N −1.84.", "Where an element's atoms differ, their charges by site are: Ba1 +1.11, Ba2 +1.06 and Ba3 +0.92.", "The atoms' regions have mean volumes, in Å³, of: Ba 35.5, In 67.1 and N 19.6."]}, "run_times": {"this_property": ["Our DFT code, r²SCAN+rVV10 single point with Bader charges, 2 runs (12 atoms, 200 k-points, spin-polarised): 1.8 to 1.9 min each on 16 vCPUs (AMD EPYC)."]}}